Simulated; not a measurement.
{"material": "amorphous Hf₉₁Sc₉ oxynitride with 7% N", "family": "amorphous high-κ oxides", "design": {"base": "Hf", "second": "Sc", "second_percent": 9, "third": null, "third_percent": 0, "fourth": null, "fourth_percent": 0, "nitrogen": 7}, "nominal_atomic_percent": {"Hf": 31.5, "N": 4.58, "O": 60.81, "Sc": 3.12}, "method": "One cell of this glass, which learned potentials quenched from the melt and DFT then relaxed. One cell's values scatter about the glass's. Springs kept the hot anions from pairing. So fast a quench leaves more disorder than a real glass has, and the composition may really crystallise or unmix. VASP then calculated the cells in r²SCAN+rVV10 at one k-point, without spin. A cell counts as relaxed if no force is over 0.15 eV/Å. A learned potential proposes how the ions follow a strain or a field, and directions in which it slides are pinned. That can leave one cell's modulus a fifth too high. The moduli are Voigt's averages, an upper bound. Neighbours are counted within 1.32 times the cation's usual distance to its three nearest anions, and their means are over the cations. The mean bond length averages each kind of bond's median. The formation energy is from the elements' crystals and molecules, whose runs had their own cutoff and k-meshes, with no correction. The electrons' responses are plain r²SCAN's. The spectrum is of independent electrons on a finer mesh, with the empty bands raised by HSE06's shift. Tauc's line is fitted where α is 30,000 to 200,000 per cm, and no gap is given where it ends well below the cells' lowest transitions. The index is at 633 nm, from ε∞ in a finite field, with that spectrum's dispersion.", "check_against_measurements": {"summary": "Against measurements on dense films and bulk glasses of oxides and oxynitrides, this method's mean error, and its root-mean-square error in a change, were: density 1% low and 5% (45 cases); Young's modulus 18% low and 21% (29 cases); index 1% high and 3% (34 cases); dielectric constant κ 3% low and 37% (76 cases); Tauc gap 13% low and 23% (31 cases, and 1 with no value). Over amorphous materials of all sorts, they were 1% high and 2% for 50 bond lengths, and 1% high and 13% for 53 coordination numbers. No formation energy or thermal conductivity was compared.", "properties": {"density": {"bar": "met", "least_change_taken_as_resolved": "12%"}, "Young's modulus": {"bar": "missed, with an error in a change of 21% (23% among films), against a bar of 11% and 64% for predicting no change", "least_change_taken_as_resolved": "26%"}, "refractive index": {"bar": "missed, with an error in a change of 4.1% among films, against a bar of 3.5% and 19% for predicting no change", "least_change_taken_as_resolved": "7%"}, "dielectric constant κ": {"bar": "missed, with an error in a change of 37% (45% among films), against a bar of 15% and 90% for predicting no change", "least_change_taken_as_resolved": "57%"}, "Tauc gap": {"bar": "missed, with an error in a change of 23%, against a bar of 9% and 39% for predicting no change", "least_change_taken_as_resolved": "26%"}, "mean bond length": {"bar": "missed, with an error in a change of 2.7% among films, against a bar of 2% and 22% for predicting no change", "least_change_taken_as_resolved": "4%"}, "mean coordination number": {"bar": "missed, with an error in a change of 13% (15% among films), against a bar of 10% and 69% for predicting no change", "least_change_taken_as_resolved": "17%"}}}, "atoms_in_the_cell": {"Hf": 32, "N": 5, "O": 61, "Sc": 3}, "density_g_per_cm3": 9.054, "youngs_modulus_gpa": 160.769, "mean_coordination": 6.229, "mean_bond_length_angstrom": 2.11, "formation_energy_ev_per_atom": -3.561, "static_dielectric_constant": 18.415, "refractive_index": 2.142, "tauc_gap_ev": 4.695, "bulk_modulus_gpa": 138.893, "shear_modulus_gpa": 61.499, "electronic_dielectric_constant": 4.432, "hse06_gap_between_levels_at_gamma_ev": 4.696, "failures": [], "structure_from_the_learned_potential": {"cubic_cell_side_angstrom": 10.836, "positions_angstrom": {"Hf": [[6.117, 8.993, 6.654], [9.312, 4.124, 6.268], [2.005, 7.181, 10.436], [6.327, 4.178, 2.475], [7.355, 9.435, 3.662], [9.552, 7.536, 5.612], [3.327, 2.272, 5.582], [1.516, 4.599, 7.49], [8.998, 0.582, 6.571], [6.769, 10.521, 9.368], [6.324, 7.315, 0.849], [9.629, 6.336, 1.675], [6.24, 5.968, 5.504], [9.382, 3.188, 2.378], [6.987, 1.086, 1.295], [3.655, 6.884, 2.412], [1.329, 4.362, 0.343], [1.696, 10.23, 0.862], [0.757, 8.191, 3.231], [10.533, 9.156, 8.569], [4.13, 10.511, 3.514], [6.587, 2.139, 4.871], [1.279, 10.18, 5.828], [5.787, 3.053, 8.202], [5.236, 6.41, 8.434], [9.047, 2.763, 9.432], [3.906, 1.861, 0.331], [3.074, 7.307, 5.394], [1.077, 1.686, 8.66], [3.117, 9.277, 8.473], [8.864, 9.253, 0.514], [8.321, 6.642, 8.953]], "N": [[2.287, 2.688, 7.345], [2.591, 0.572, 4.828], [6.865, 7.441, 7.858], [6.253, 4.157, 4.495], [3.153, 0.5, 1.865]], "O": [[7.226, 1.9, 8.913], [4.719, 8.247, 1.534], [2.5, 3.052, 1.323], [8.167, 4.952, 2.155], [4.654, 6.548, 4.227], [10.749, 1.749, 2.443], [5.347, 5.743, 1.841], [10.004, 9.565, 6.682], [8.494, 10.555, 2.165], [9.792, 7.214, 7.682], [8.383, 4.54, 8.663], [7.41, 10.411, 7.371], [2.256, 0.999, 10.155], [6.28, 6.021, 10.047], [10.176, 8.252, 1.723], [1.998, 6.409, 3.675], [0.208, 6.196, 0.161], [4.836, 7.344, 6.51], [10.786, 9.915, 10.569], [6.019, 10.649, 2.548], [5.538, 2.663, 1.411], [10.536, 3.39, 7.762], [7.425, 7.995, 5.252], [2.182, 3.355, 4.298], [8.208, 0.304, 10.643], [2.786, 9.253, 10.425], [8.087, 2.479, 6.383], [7.952, 0.395, 4.767], [2.8, 5.659, 6.472], [9.499, 9.09, 4.178], [0.173, 5.31, 6.033], [8.735, 8.886, 9.309], [3.686, 7.389, 9.136], [4.422, 3.029, 9.536], [0.878, 8.195, 5.315], [2.953, 9.062, 6.477], [8.506, 2.778, 0.548], [5.237, 2.09, 6.584], [8.297, 5.779, 5.848], [5.695, 4.841, 7.22], [0.824, 10.204, 2.875], [5.577, 9.693, 4.841], [10.203, 6.584, 3.727], [0.223, 2.913, 10.196], [1.881, 8.117, 1.487], [6.741, 9.04, 10.736], [1.29, 8.012, 8.688], [9.906, 1.007, 8.416], [4.815, 1.649, 4.122], [7.567, 7.922, 2.33], [5.032, 9.862, 8.254], [5.53, 0.646, 10.667], [1.87, 5.173, 9.355], [8.466, 7.018, 0.142], [2.815, 5.778, 0.865], [9.804, 3.649, 4.37], [0.059, 4.559, 2.043], [1.409, 10.567, 7.873], [3.05, 8.706, 3.726], [7.593, 2.32, 2.977], [10.652, 0.79, 5.372]], "Sc": [[9.921, 0.181, 3.538], [1.882, 1.82, 2.933], [0.737, 4.875, 4.128]]}}, "structure_relaxed_by_dft": {"cubic_cell_side_angstrom": 10.813, "positions_angstrom": {"Hf": [[5.659, 9.102, 6.683], [9.227, 4.076, 6.402], [1.973, 7.165, 10.385], [6.328, 4.143, 2.347], [7.331, 9.354, 3.717], [9.423, 7.531, 5.712], [3.415, 2.475, 5.468], [1.469, 4.581, 7.463], [8.858, 0.479, 6.548], [6.796, 10.348, 9.269], [6.313, 7.381, 0.958], [9.601, 6.346, 1.687], [6.226, 5.971, 5.429], [9.385, 3.178, 2.426], [7.008, 1.032, 1.259], [3.595, 6.775, 2.414], [1.282, 4.314, 0.287], [1.613, 10.012, 1.087], [0.69, 8.105, 3.399], [10.491, 9.245, 8.45], [4.168, 10.551, 3.397], [6.598, 2.165, 4.789], [1.591, 10.183, 5.544], [6.145, 3.119, 8.091], [5.16, 6.433, 8.486], [9.02, 2.386, 9.496], [4.023, 1.83, 0.082], [3.07, 7.309, 5.478], [1.114, 1.636, 8.454], [2.981, 9.613, 8.656], [8.952, 9.319, 0.541], [8.138, 6.968, 9.005]], "N": [[2.285, 2.717, 7.187], [2.676, 0.786, 4.657], [6.587, 7.872, 8.167], [6.233, 4.189, 4.37], [3.085, 0.473, 1.722]], "O": [[7.266, 1.573, 8.724], [4.694, 8.264, 1.765], [2.566, 2.995, 1.069], [8.173, 4.926, 2.059], [4.562, 6.586, 4.221], [10.765, 1.72, 2.474], [5.296, 5.721, 1.793], [9.569, 9.384, 6.69], [8.512, 10.501, 2.163], [9.722, 7.176, 7.791], [8.126, 4.027, 8.528], [7.179, 10.366, 7.178], [2.648, 0.817, 9.577], [6.357, 6.094, 10.051], [10.215, 8.281, 1.761], [1.988, 6.428, 3.777], [0.166, 6.176, 0.154], [4.864, 7.2, 6.517], [0.026, 9.929, 10.538], [6.064, 10.598, 2.532], [5.539, 2.602, 1.328], [10.528, 3.265, 7.757], [7.297, 7.942, 5.317], [2.254, 3.491, 4.127], [8.306, 0.39, 10.558], [2.756, 9.138, 10.572], [8.033, 2.431, 6.308], [7.964, 0.379, 4.684], [2.78, 5.606, 6.464], [9.445, 8.991, 4.175], [0.103, 5.273, 6.078], [8.677, 9.006, 9.285], [3.64, 7.435, 9.141], [4.731, 3.085, 9.425], [0.834, 8.159, 5.486], [3.236, 9.123, 6.593], [8.524, 2.736, 0.582], [5.289, 2.286, 6.46], [8.233, 5.767, 6.011], [5.826, 4.957, 7.191], [0.836, 10.132, 3.095], [5.503, 9.67, 4.764], [10.149, 6.515, 3.743], [0.329, 2.71, 10.127], [1.891, 8.009, 1.658], [6.83, 9.145, 0.147], [1.283, 8.142, 8.7], [9.935, 0.778, 8.343], [4.866, 1.66, 3.979], [7.545, 7.746, 2.479], [4.91, 10.078, 8.365], [5.603, 0.587, 10.618], [1.821, 5.183, 9.318], [8.476, 7.16, 0.195], [2.764, 5.724, 0.846], [9.737, 3.624, 4.417], [0.091, 4.53, 2.045], [1.336, 10.519, 7.626], [2.846, 8.911, 4.024], [7.577, 2.326, 2.924], [10.653, 0.563, 5.455]], "Sc": [[9.9, 0.169, 3.612], [1.965, 1.937, 2.781], [0.682, 4.864, 4.168]]}}, "run_times": ["melt and quench on the learned potential PET-MAD-S 1.6 (with VASP's single points, to correct its pressure), 6 runs (99 to 101 atoms): 5,706 to 10,586 s each on 4 vCPUs (AMD EPYC).", "r²SCAN+rVV10 relaxation in VASP, 6 runs (99 to 101 atoms): 314 to 1,493 s each on 16 vCPUs (AMD EPYC, Intel Xeon).", "r²SCAN response to a field in VASP, 4 runs (101 atoms): 1,482 to 2,258 s each on 16 vCPUs (AMD EPYC).", "r²SCAN+rVV10 force constants in VASP, 4 runs (101 atoms): 708 to 1,389 s each on 16 vCPUs (AMD EPYC, Intel Xeon).", "r²SCAN+rVV10 elastic constants in VASP, 6 runs (99 to 101 atoms): 970 to 2,225 s each on 16 vCPUs (AMD EPYC, Intel Xeon).", "HSE06 levels in VASP, 4 runs (101 atoms): 230 to 355 s each on 16 vCPUs (AMD EPYC).", "r²SCAN optical spectrum in VASP, 4 runs (101 atoms): 518 to 1,467 s each on 16 vCPUs (AMD EPYC, Intel Xeon)."]}